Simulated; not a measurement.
{"formula": "TiNiB", "space_group": "Cmcm", "property": "Bader charges", "method": {"name": "r²SCAN, with Bader's analysis of the density", "program": "our DFT code", "known_error": "In our tests on over 100 crystals, our DFT code's and VASP's mean charges of an element differed by 0.01 e in the median, and by about 0.3 e at most, in perchlorates, where our DFT code's match a calculation with all the electrons."}, "notes": ["A Bader charge is not an oxidation state: in a salt it's usually smaller, and in an alloy it also counts how the atoms share the space.", "Our own script averages the atoms' charges, and gives any maximum of the density on a bond between two like atoms of a non-metal or metalloid to those atoms.", "Electrons between the atoms, as in an electride, count as an atom's unless the density has a maximum there."], "structure": {"cell": {"a": 3.159, "b": 13.119, "c": 3.009}, "sites": [["Ti", "4c", 0, 0.0999, 0.25], ["Ni", "4c", 0, 0.2993, 0.25], ["B", "4c", 0, 0.4656, 0.25]], "relaxed_in": "r²SCAN", "starting_structure": "a calculated one from the Alexandria database"}, "values": {"mean_charges_e": {"Ti": 1.52, "Ni": -0.55, "B": -0.97}, "mean_basin_volumes_Å3": {"Ti": 8.6, "Ni": 13.2, "B": 9.4}}, "ground_state": {"method": "r²SCAN", "program": "our DFT code", "energy_above_hull_meV_per_atom": 68, "magnetic_order": "none"}, "run_times": {"this_property": ["Our DFT code, r²SCAN single point with Bader charges (6 atoms, 1,404 k-points): 24 s on 4 vCPUs (AMD EPYC)."]}}